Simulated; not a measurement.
{"formula": "Hf6FeTe2", "space_group": "P-62m", "property": "electric field gradients and quadrupole couplings", "method": {"name": "r²SCAN", "program": "dft", "known_error": "In our tests on 74 crystals, none a known magnet or with a U, 83 quadrupole couplings lay typically 10% from the measured ones, but small ones can be far off, and in four salts with nearly degenerate d orbitals Fe's Mössbauer splittings were mostly 1.6 to 3 times too large."}, "notes": ["The gradients are for atoms at rest. Vzz is the tensor's principal value of largest size. A coupling is the size of eQVzz/h, for the isotope's tabulated quadrupole moment Q (Stone, IAEA, INDC(NDS)-0833, 2021). A site's number counts its element's sites in the structure's order.", "Spin–orbit coupling is left out, which can move the gradients at and beside Hf and Te. In our tests it moved some heavy elements' by next to nothing, and Bi's in Bi₂Se₃ by over half.", "The gradients are those of the magnetic state, whose order, uneven filling of the orbitals or slight distortion can give a site a gradient or an asymmetry that the structure's symmetry forbids. Where it makes a site's atoms differ, the largest is given. An NQR line leaves out the hyperfine field of that order, which would split it.", "The remaining notes are on the crystal's structure and ground state.", "r²SCAN can give a metal moments that are too large, or that the real one lacks, and can choose the wrong order."], "caution": "Some of these results are doubtful; see the notes after them.", "values": {"sites": {"Hf1": {"Vzz_1e21_V_per_m2": 20.2, "asymmetry": 0.98, "isotope": "177Hf", "quadrupole_coupling_size_MHz": 1648, "highest_NQR_line_MHz": 316}, "Hf2": {"Vzz_1e21_V_per_m2": -16.5, "asymmetry": 0.28, "Vzz_axis": "along c", "isotope": "177Hf", "quadrupole_coupling_size_MHz": 1346, "highest_NQR_line_MHz": 286}, "Fe": {"Vzz_1e21_V_per_m2": 7.44, "asymmetry": 0.0}, "Te": {"Vzz_1e21_V_per_m2": -11.5, "asymmetry": 0.0}}}, "structure": {"cell": {"a": 7.737, "c": 3.539}, "sites": [["Hf", "3f", 0.3993, 0, 0], ["Hf", "3g", 0.7589, 0, 0.5], ["Fe", "1a", 0, 0, 0], ["Te", "2d", "1/3", "2/3", 0.5]], "relaxed_in": "r²SCAN", "starting_structure": "a calculated one from the Alexandria database"}, "ground_state": {"method": "r²SCAN", "program": "dft", "energy_above_hull_meV_per_atom": 28, "magnetic_order": "ferromagnetic", "kind_of_order_is_decided_in_this_method": false}, "notes_on_the_results": {"notes": ["At Fe and Te, a coarser mesh of k-points may change the gradient by up to a quarter, or by 0.04 × 10²¹ V/m² where it is small.", "Where the asymmetry is near 1, Vzz's sign and axis say little.", "The remaining notes are on the crystal's structure and ground state.", "The magnetic order is undecided, since the lowest states are too close to rank with confidence."]}, "run_times": {"this_property": ["r²SCAN single point with electric field gradients, 2 runs (9 atoms, spin-polarised): 96 s (1,458 k-points) and 4.2 min (2,783 k-points) on 16 vCPUs."]}}